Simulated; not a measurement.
{"formula": "YMg3Zn", "space_group": "P2_1/m", "property": "orbital make-up of the electronic states", "method": {"name": "r²SCAN, with Löwdin's projections of the states", "program": "our DFT code", "known_error": "In our tests on 61 crystals, our DFT code and VASP agreed within 0.05 eV on a centre and 1 point on a share nine times in ten, but another choice of orbitals often changes a share by 10 to 60% of itself, and typically moves a centre by 0.1 eV, or by 0.3 for an early metal's d and 0.7 for a metal's p."}, "notes": ["Our DFT code projects the states on free atoms' orbitals, made orthogonal by Löwdin's method, and our own script averages over energy, so counts and shares are approximate.", "A shell's centre is the mean energy of the middle 80% of its filled states, over all its element's atoms, and its marks are the means around their 10% and 90% points. Its count includes its share of the bonds, so a formally empty shell has one too.", "In our tests against measurement (in arXiv:1505.05245 and arXiv:2007.11150), r²SCAN put the d states of Zn and Cd 1.6 to 3.2 eV too high.", "Energies are from the Fermi level, and states are counted down to −17 eV. A shell may have gaps between its marks, so its centre is a mean and needn't be a level. Weight in a distant band can pull a mark far out, and the centre too.", "Densities of states are of both spins, and are converged to about 5%, except beside narrow peaks and in dips. Those at the Fermi level are averaged over about 0.1 eV, so beside a steep edge they take in its tail.", "The d shell of Y is wide enough to take in part of the neighbours' states, so its weight in the filled states and at the Fermi level can be too high."], "caution": "Some of these results are doubtful; see the notes after them.", "structure": {"cell": {"a": 7.386, "b": 3.983, "c": 8.142, "beta": 106.41}, "sites": [["Y", "2e", 0.1798, 0.25, 0.1643], ["Mg", "2e", 0.0876, 0.25, 0.653], ["Mg", "2e", 0.6564, 0.25, 0.481], ["Mg", "2e", 0.6641, 0.25, 0.0989], ["Zn", "2e", 0.5013, 0.25, 0.7515]], "relaxed_in": "r²SCAN", "starting_structure": "a calculated one from the Alexandria database"}, "values": {"filled_shells": {"Y 4d": {"electrons_per_atom": 2.5, "centre_eV": -1.24, "lower_mark_eV": -3.6, "upper_mark_eV": -0.2}, "Zn 3d": {"electrons_per_atom": 10.0, "centre_eV": -7.5, "lower_mark_eV": -7.6, "upper_mark_eV": -7.4}}, "states_at_the_fermi_level_per_eV_per_atom": 0.55, "mean_states_per_eV_per_atom_in_ranges_from_the_fermi_level": {"−1.5 to 0 eV": 0.55, "−0.3 to 0 eV": 0.58, "0 to 0.3 eV": 0.57, "0 to 1.5 eV": 0.49}, "shares_at_the_fermi_level_percent": {"Y 4d": 53, "the rest": 47}, "states_at_the_fermi_level_per_eV_per_atom_of_its_element": {"Y 4d": 1.46, "Zn 3d": 0.007}}, "ground_state": {"method": "r²SCAN", "program": "our DFT code", "energy_above_hull_meV_per_atom": 52, "magnetic_order": "none"}, "notes_on_the_results": {"notes": ["Within 1.5 eV of the Fermi level the density of states, per eV and atom and averaged over about 0.1 eV, is highest (0.66) at −0.70 eV. Within 1.5 eV of the Fermi level it is lowest (0.38) at +0.90 eV.", "The rest of the states lies in shells that aren't named, such as most elements' outer s, or in no orbital, as between the atoms. At the Fermi level it is so large that the named shells are a poor description. Most metals' empty p shells aren't projected on, so their neighbours' counts and shares take in part of that weight."]}, "run_times": {"this_property": ["Our DFT code, r²SCAN single point with density of states (10 atoms, 225 k-points, 1,530-point k-mesh for the density of states): 31 s on 16 vCPUs (AMD EPYC)."]}}